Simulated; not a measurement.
{"property": "capture of carriers at a defect's level", "host": "SiGe, ordered as zinc blende (the real alloy is random)", "formula": "SiGe", "space_group": "F-43m", "defect": "Sb on a site of Si next to a vacancy of Si", "symbol": "Sb_Si–v_Si", "level": "(0/-1)", "series": ["Capture at the levels of Sb_Si–v_Si in SiGe, ordered as zinc blende (the real alloy is random)", "Capture at the (0/-1) level of Sb_Si in SiGe, ordered as zinc blende (the real alloy is random), alone and with a neighbouring defect", "Capture at the (0/-1) level of v_Si in SiGe, ordered as zinc blende (the real alloy is random), alone and with a neighbouring defect"], "method": "Every value is calculated by DFT, and not measured, in our plane-wave PAW DFT code. Each is under its method's name: the screened hybrid HSE06; DD-r²SCAN, which is r²SCAN with a share of 1/ε∞ = 0.081 of unscreened exact exchange; the middle-range hybrid HISS; or plain r²SCAN, whose gap is too narrow. The cell has 216 sites, on r²SCAN's lattice, with a shifted 2×2×2 k-mesh and smooth cutoffs centred on 360 eV (HSE06 and HISS) and 390 eV (DD-r²SCAN and r²SCAN). The defect's runs and the band edges take large frozen cores for Ge. Each charge's start came from a search of many sites, shapes and spins in r²SCAN and HSE06, on an earlier build. HSE06 relaxed those starts. To find two states that a downhill path joins, one charge's structure is then given the other charge and relaxed. Each method relaxed both states at those spins, and followed each along the line through the minima, with closed shells kept unpolarised. Lower electronic states were searched for at both minima's structures, and not at the other points. The points take a looser SCF tolerance than the default, which moved a test's energy by under 0.2 meV. Where the carrier leaves its orbital on the defect, the difference of the two curves is extended as a straight line. Levels have Kumagai and Oba's correction (Phys. Rev. B 89, 195205), and count from that method's own band edges. Cross-sections follow Alkauskas, Yan and Van de Walle (Phys. Rev. B 90, 075202), on each method's anharmonic curves. All take HSE06's electron–phonon coupling with the bands within 26 meV of the edge, uncorrected for the cell's charge, and a point charge's Sommerfeld factor at HSE06's harmonic mean mass. That analysis is by our own code. There is no spin–orbit coupling, dispersion term, vibrational entropy or narrowing of the gap by vibrations.", "lab_check": {"result": "This kind missed most of the marks that were set before it was compared with measurements. Only its levels passed. The figures are HSE06's, mostly for Si, Ge and GaN, and no gate oxide or silicon nitride was checked.", "levels": "Passed in HSE06 and DD-r²SCAN, and missed in the other two. 55 of 57 were found, and missed by 0.13 eV on average (10% of the gap), and by up to 0.67. DD-r²SCAN's missed by 0.13, HISS's by 0.18 and r²SCAN's by 0.28. Differences within a host missed by 0.14 eV, which is 90% of their mean size, though those over 0.2 eV had the right sign in 93% of pairs. The only three in oxides (Ga₂O₃ and ZnO) were all about 0.4 eV too shallow (34 to 71% of their depth). HSE06's gaps of GaN and AlN are 8% too narrow, and the other hybrids' 5 to 16% too wide. Oxides' gaps may be further off.", "relaxation_energies": "Missed. 20 were too large by 0.17 eV on average (53% of the measured mean), as an offset and not a factor, and the other hybrids' were larger still. In GaN about 0.07 eV of that comes from how the measured ones are defined. Changes within a host were good to 28%, and those over 0.1 eV had the right sign in 96% of pairs. Ten phonon energies were 37% too low, largely as they leave out the ions beyond the cell.", "light": "Missed. All 16 energies were too low, by 0.45 eV on average (17%; DD-r²SCAN's missed by 12% and HISS's by 11%) and by up to 1.3 in ZnO, though changes over 0.2 eV within a host all had the right sign. Ten widths in GaN were within 11% on average, but their order was unreliable.", "cross_sections": "Missed badly. 30 of 44 got a value. The 16 that release under three times their relaxation energy were off by a median factor of 10, and by up to 10⁵. The other 14 were off by a median factor of about 6,000, and by up to 10¹⁰ or more, nearly all too low, as were all 7 at attractive centres.", "barriers": "Missed. The cross-sections' own had a value for only 11, which missed by 0.02 eV on average, or as much as their size. Of the 16 classical barriers on the curves, 8 were under 0.1 eV, and the rest were 0.12 to 2.3 eV. So a high barrier or a small cross-section here doesn't show that the real capture is slow."}, "known_error": "A random sample, of 69 levels of 25 defects, was repeated in HSE06 in a cell about twice as large, at one k-point. In gaps over 2 eV the levels moved by 0.3% of the gap on average, the relaxation energies by 1.5% of their mean and the barriers by 5% of theirs. In narrower gaps those were 1.3%, 7% and 27%, the last mostly in a few cases. Cross-sections typically moved under twofold, but at worst by over 10⁵ (in Ge). By the later, fuller set of those repeats, about one in nine distances between the minima, and one in seven Huang–Rhys factors, moved by 10% or more. Searching 26 crossings in all coordinates changed their barriers by about 20% of their mean, and lowered 5 by over 0.1 eV. In a small cell, VASP's HSE06 repeated 172 sums of the two relaxation energies to 0.3% of their mean in the wider gaps, and to 0.5% in the narrower. In one more it ended in another electronic state, and was 55% higher. A barrier that rests on an extended curve is rough. Searching 61 defects again, with three times the random moves, found a lower state at 7 of their 183 stable charges (4%).", "definitions": "Q is the mass-weighted distance along the straight line from the higher charge's minimum (x = 0) to the lower's (x = 1). A charge's relaxation energy is its energy at the other's structure above its own minimum. Its phonon energy is from the cell's curvature along Q about that minimum, and its Huang–Rhys factor counts the phonons in its relaxation. A barrier on the curves is the least classical energy at which the two states meet, with the carrier at its band's edge. Tunnelling or a crossing off the line can make a real activation energy far lower, and a repulsive centre's field adds to it. Marcus's is (released − λ)²/4λ, for the mean relaxation energy λ, where the two are within twofold. A capture is inverted if it releases more than the final charge's relaxation energy. Light's energies are vertical ones, between the level and that band's edge. They're given where they lie in the gap and both charges keep the carrier on the defect, and don't show that it glows. A width is at half height, for a Gaussian. It takes one vibration along the line for all those in the cell, and so is narrower than they would give wherever soft and stiff ones both take part. A cross-section is for direct capture by many phonons alone, into one final structure, and is the coefficient over √(3kT/m), with the density-of-states mass. It leaves out capture through excited or hydrogen-like states, other vibrations, Auger capture and light, so a real one can be far larger. The carrier is taken to be in its band, though many oxides trap holes by themselves. A host's atom between the sites, with an empty site beside it, has sometimes just swung aside by about 1 Å, with its bonds whole. A small v is a vacancy.", "notes_with_values_in_HSE06_unless_they_name_another_method": ["Some of these results are doubtful; see the notes after them."], "band_gap_eV": {"HSE06": 1.09, "DD-r²SCAN": 1.1, "HISS": 1.35, "r²SCAN": 0.77}, "level_above_valence_band_eV": {"HSE06": 0.5, "DD-r²SCAN": 0.45, "HISS": 0.65, "r²SCAN": 0.31}, "distance_between_the_minima_u½Å": {"HSE06": 2.52, "DD-r²SCAN": 2.48, "HISS": 4.26, "r²SCAN": 1.95}, "longest_move_of_an_atom_Å": {"HSE06": 0.15, "DD-r²SCAN": 0.13, "HISS": 0.24, "r²SCAN": 0.12}, "states": [{"charge": 0, "net_spin_μB": 1, "structure_in_HSE06": "One Sb lies 0.33 Å from a 4-fold site of Si, with 4 Ge at 2.62 to 2.80 Å. A 4-fold site of Si is empty, 3.60 Å from the Sb. Of the host's other atoms, these have drawn together: Ge–Ge from 3.92 to 2.84 Å.", "relaxation_energy_eV": {"HSE06": 0.11, "DD-r²SCAN": 0.09, "r²SCAN": 0.03}, "phonon_energy_meV": {"HSE06": 12, "DD-r²SCAN": 12, "HISS": 11, "r²SCAN": 11}, "Huang_Rhys_factor": {"HSE06": 8.7, "DD-r²SCAN": 7.9, "HISS": 13.0, "r²SCAN": 2.6}}, {"charge": -1, "net_spin_μB": 2, "structure_in_HSE06": "One Sb lies on a 4-fold site of Si, with 4 Ge at 2.62 to 2.76 Å. A 4-fold site of Si is empty, 3.69 Å from the Sb.", "relaxation_energy_eV": {"HSE06": 0.12, "DD-r²SCAN": 0.1, "HISS": 0.16, "r²SCAN": 0.07}, "phonon_energy_meV": {"HSE06": 12, "DD-r²SCAN": 12, "HISS": 9, "r²SCAN": 12}, "Huang_Rhys_factor": {"HSE06": 9.4, "DD-r²SCAN": 8.7, "HISS": 19.0, "r²SCAN": 5.7}}], "electron_capture": {"reaction": "Sb_Si–v_Si(0) + e⁻ → Sb_Si–v_Si(-1)", "centre": "neutral", "energy_released_eV": {"HSE06": 0.59, "DD-r²SCAN": 0.65, "HISS": 0.7, "r²SCAN": 0.46}, "barrier_rests_on_an_extended_curve_in": "HSE06, DD-r²SCAN, HISS and r²SCAN", "barrier_on_the_curves_eV": {"HSE06": 0.54, "DD-r²SCAN": 0.97, "HISS": "0.9 to 1.8, by where the extension begins", "r²SCAN": 0.43}, "emitted_light_eV": {"HSE06": 0.48, "DD-r²SCAN": 0.55, "HISS": 0.53, "r²SCAN": 0.39}, "its_width_at_0_K_eV": {"HSE06": 0.09, "DD-r²SCAN": 0.08, "HISS": 0.09, "r²SCAN": 0.08}, "absorbed_light_that_frees_the_carrier_eV": {"HSE06": 0.7, "DD-r²SCAN": 0.74, "HISS": 0.84, "r²SCAN": 0.49}, "doubts_on_the_cross_section": "In HSE06 the capture releases over three times its relaxation energy, where one vibration gives far too little, and other routes usually take over.", "direct_multiphonon_cross_section_at_300_K_cm²": {"HSE06": 2.1e-22, "DD-r²SCAN": "under 1e-24", "r²SCAN": 4.6e-21}, "in_HSE06": {"coupling_eV_per_u½Å": 0.0044, "coupling_taken_at": "Sb_Si–v_Si(-1)", "Sommerfeld_factor_at_300_K": 1.0, "coefficient_at_300_K_cm³_per_s": 4.2e-15, "cross_section_cm²": {"150 K": "under 1e-24", "450 K": 2.2e-20}, "its_activation_energy_near_300_K_eV": 0.33}}, "hole_capture": {"reaction": "Sb_Si–v_Si(-1) + h⁺ → Sb_Si–v_Si(0)", "centre": "attractive", "energy_released_eV": {"HSE06": 0.5, "DD-r²SCAN": 0.45, "HISS": 0.65, "r²SCAN": 0.31}, "barrier_rests_on_an_extended_curve_in": "HSE06, DD-r²SCAN and r²SCAN", "barrier_on_the_curves_eV": {"HSE06": 0.35, "DD-r²SCAN": 0.34, "HISS": "not found, as the level stops moving"}, "emitted_light_eV": {"HSE06": 0.39, "DD-r²SCAN": 0.36, "HISS": 0.51, "r²SCAN": 0.28}, "its_width_at_0_K_eV": {"HSE06": 0.08, "DD-r²SCAN": 0.07, "r²SCAN": 0.03}, "absorbed_light_that_frees_the_carrier_eV": {"HSE06": 0.62, "DD-r²SCAN": 0.55, "HISS": 0.82, "r²SCAN": 0.38}, "doubts_on_the_cross_section": "In HSE06 the capture releases over three times its relaxation energy, where one vibration gives far too little, and other routes usually take over. An attractive centre often captures much faster through its hydrogen-like states.", "direct_multiphonon_cross_section_at_300_K_cm²": {"HSE06": 2.7e-18, "DD-r²SCAN": 4.5e-18}, "its_range_among_the_hybrids_in_decades": 0.2, "in_HSE06": {"coupling_eV_per_u½Å": 0.014, "coupling_taken_at": "Sb_Si–v_Si(0)", "Sommerfeld_factor_at_300_K": 5.4, "coefficient_at_300_K_cm³_per_s": 4.6e-11, "cross_section_cm²": {"150 K": 5.4e-22, "450 K": 8e-17}, "its_activation_energy_near_300_K_eV": 0.26}}, "agreement_between_methods": {"the_level_lies": {"in the gap's lower half": "HSE06, DD-r²SCAN, HISS and r²SCAN"}, "the_electron's_capture_is": {"inverted": "HSE06, DD-r²SCAN, HISS and r²SCAN"}, "the_hole's_capture_is": {"inverted": "HSE06, DD-r²SCAN, HISS and r²SCAN"}, "range_of_λ_among_the_hybrids_as_percent_of_its_mean": 47}, "atoms_in_HSE06": {"orbital_that_takes_the_carrier": "By Löwdin's projections at x = 0.5 and one k-point, which can make like atoms differ, it has 23% on Ge4 (mostly p), 19% on Ge1 (mostly s) and 6% on Sb1 (mostly p), and 14% on the half of the atoms that is furthest from the defect.", "bonds_and_near_distances_that_change_most_Å_from_0_to_-1": ["Ge3–Ge1 3.475 → 3.353", "Ge2–Ge1 3.474 → 3.353", "Ge1–Ge4 2.837 → 2.927", "Ge3–Ge4 3.662 → 3.587", "Ge4–Si1 2.512 → 2.465", "Ge7–Sb1 2.688 → 2.649", "Ge1–Sb1 2.798 → 2.762", "Ge8–Si1 2.471 → 2.437", "Si2–Ge7 2.423 → 2.402"], "shortest_distances_between_a_vacancy's_neighbours_Å": ["Ge–Ge 2.84 → 2.93 (3.92 in the perfect crystal)", "Ge–Ge 3.40 → 3.33 (3.92 in the perfect crystal)", "Ge–Ge 3.47 → 3.35 (3.92 in the perfect crystal)", "Ge–Ge 3.48 → 3.35 (3.92 in the perfect crystal)", "Ge–Ge 3.66 → 3.59 (3.92 in the perfect crystal)", "Ge–Ge 3.66 → 3.59 (3.92 in the perfect crystal)"], "columns": "atom | place at x = 0, in Å from the defect's middle | move to x = 1, in Å | moments at x = 0 and 1, in μB", "nearest_atoms": ["Sb1 | -1.27 -1.27 -0.03 | -0.06 -0.06 -0.03 | 0.00 0.07", "Ge1 | 0.43 0.43 -1.46 | -0.03 -0.03 0.14 | 0.03 0.17", "Ge2 | 0.06 2.46 1.33 | 0.03 -0.01 -0.01 | 0.21 0.21", "Ge3 | 2.46 0.06 1.34 | -0.01 0.03 -0.01 | 0.21 0.21", "Ge4 | 2.44 2.44 -1.45 | 0.04 0.04 0.09 | 0.00 0.23", "Ge5 | -2.94 0.01 1.53 | 0.00 -0.02 -0.01 | 0.00 0.00", "Ge6 | 0.01 -2.94 1.53 | -0.02 0.00 -0.01 | 0.00 0.00", "Ge7 | -2.90 -2.90 -1.42 | -0.04 -0.04 0.00 | 0.00 0.04", "Si1 | 3.88 3.88 0.02 | 0.05 0.05 -0.02 | 0.00 0.05", "Si2 | -4.26 -4.26 0.05 | -0.02 -0.02 0.00 | 0.00 0.01", "Ge8 | 5.33 5.33 -1.34 | 0.04 0.04 0.00 | 0.00 0.03"]}, "curves_in_HSE06": {"columns": "x | Q in u½Å | the cell's energy in eV above its own minimum, of Sb_Si–v_Si(0) | of Sb_Si–v_Si(-1). Brackets mark a point that the curve leaves out, as one charge's electrons are changing their state there or before it, and a dash one that wasn't obtained.", "points": ["-4.69 | -11.81 | 2.598 | –", "-3.45 | -8.69 | 1.400 | –", "-2.28 | -5.75 | 0.606 | (1.169)", "-1.13 | -2.86 | 0.147 | 0.520", "0.00 | 0.00 | 0.000 | 0.116", "0.25 | 0.63 | 0.007 | 0.065", "0.50 | 1.26 | 0.027 | 0.029", "0.75 | 1.89 | 0.060 | 0.007", "1.00 | 2.52 | 0.105 | 0.000", "2.10 | 5.30 | (0.254) | 0.134", "3.37 | 8.49 | – | 0.480", "5.39 | 13.58 | – | 1.720", "6.27 | 15.81 | – | 2.597"]}, "host_crystal": {"primitive_cell_Å": ["2.7734 -2.7734 0.0000", "-2.7734 0.0000 -2.7734", "2.7734 2.7734 0.0000"], "supercell_matrix": [[3, 6, 3], [3, 0, 3], [3, 0, -3]], "nearest_image_Å": 16.6, "means_over_directions_in_HSE06": {"optical_permittivity": 12.37, "static_permittivity": 12.4}, "masses_of_one_band_and_valley_in_HSE06": {"electron": {"density_of_states": 0.33, "harmonic_mean": 0.26}, "hole": {"density_of_states": 0.46, "harmonic_mean": 0.16}}}, "notes_on_the_results": {"notes_with_values_in_HSE06_unless_they_name_another_method": ["The search for starts, in HSE06 or r²SCAN, met a state well under its own lowest Sb_Si–v_Si(0), at this charge or another, in which the host had rearranged further or another defect had formed. That state wasn't taken as a start.", "In the search for starts Sb_Si–v_Si(0) had another spin within 0.1 eV, so its spin is undecided.", "The search for starts, in HSE06 or r²SCAN, met a state well under its own lowest Sb_Si–v_Si(-1), at this charge or another, in which the host had rearranged further or another defect had formed. That state wasn't taken as a start.", "Sb_Si–v_Si(-1) has parallel spins that are shared among several atoms, which a hybrid's single determinant may favour too much.", "In the search for starts Sb_Si–v_Si(-1) had another spin within 0.1 eV, so its spin is undecided.", "In HISS the level stops moving along the line before it reaches the valence band. An excited state, which an extended curve may follow, or other motions could still take it there, so this doesn't show that holes are captured slowly.", "In HISS the range of the electron's barrier includes an extension from a point at which two orbitals seem to mix, which tends to be too high."]}, "run_times": ["HSE06 relaxation and search for lower electronic states in our DFT code, 3 runs (215 atoms): 47 to 62 s each on one H100.", "HSE06 in our DFT code: both charges' relaxations, the points of both curves, and the searches for lower electronic states (215 atoms): 442 s on one H100.", "HSE06 relaxation of the perfect supercell, and band edges in the primitive cell, in our DFT code (216 atoms): 20 s on one H200.", "HSE06 electron–phonon couplings with the band edges in our DFT code (215 atoms): 396 s on one H100.", "DD-r²SCAN in our DFT code: both charges' relaxations, the points of both curves, and the searches for lower electronic states (215 atoms): 726 s on one H100.", "DD-r²SCAN relaxation of the perfect supercell, and band edges in the primitive cell, in our DFT code (216 atoms): 28 s on one H200.", "HISS in our DFT code: both charges' relaxations, the points of both curves, and the searches for lower electronic states (215 atoms): 600 s on one H100.", "HISS relaxation of the perfect supercell, and band edges in the primitive cell, in our DFT code (216 atoms): 24 s on one H200.", "r²SCAN in our DFT code: both charges' relaxations, the points of both curves, and the searches for lower electronic states (215 atoms): 4,217 s on 32 vCPUs (AMD EPYC 9755).", "r²SCAN relaxation of the perfect supercell, and band edges in the primitive cell, in our DFT code (216 atoms): 45 s on 32 vCPUs (AMD EPYC)."]}